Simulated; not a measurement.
{"formula": "LaIrGeO", "space_group": "P4/nmm", "property": "Mössbauer parameters", "of": {"nucleus": "193Ir"}, "method": {"name": "r²SCAN", "program": "dft", "known_error": "These runs use's own PAW data, which differ from the ground state's."}, "notes": ["Spin–orbit coupling is left out, which can move the gradients at and beside Ir. In our tests it moved some heavy elements' by next to nothing, and Bi's in Bi₂Se₃ by over half."], "structure": {"origin_choice": 2, "cell": {"a": 4.121, "c": 8.703}, "sites": [["La", "2c", 0.25, 0.25, 0.3625], ["Ir", "2a", 0.75, 0.25, 0], ["Ge", "2c", 0.25, 0.25, 0.8471], ["O", "2b", 0.75, 0.25, 0.5]], "relaxed_in": "r²SCAN", "starting_structure": "a calculated one from the Alexandria database"}, "values": {"sites": {"Ir": {"isomer_shift_mm_per_s": -0.41, "quadrupole_splitting_mm_per_s": 2.63, "Vzz_1e21_V_per_m2": 17.0, "asymmetry": 0, "Vzz_axis": "along c"}}}, "ground_state": {"method": "r²SCAN", "program": "dft", "energy_above_hull_meV_per_atom": 0, "magnetic_order": "none"}, "notes_on_the_results": {"notes": ["The parameters are for atoms at rest. Velocities are for the γ ray of 73 keV. The splitting has the sign of eQVzz, for the ground level's tabulated quadrupole moment Q of +751 mb (Stone, IAEA, INDC(NDS)-0833, 2021).", "By Löwdin's projections in the DFT code, Ir's d orbitals hold 8.10 electrons, and dxy + dx²−y² − (dxz + dyz)/2 − dz² is −0.21, with z along the axis of Vzz. These counts move charge from anions to cations, so they compare only between sites with like neighbours, and to about 0.03 electron. A positive imbalance makes Vzz more positive, but uneven p orbitals, which aren't counted, often outweigh it.", "The isomer shift is against Ir metal, from the density at the nucleus by a straight line that is fitted to the measured shifts of 7 sites. So few sites make the known error itself unsure, and five of them are complex ions, which we calculated in salts of our own choice."]}, "run_times": {"this_property": ["r²SCAN single point with electric field gradients (8 atoms, 2,700 k-points): 72 s on 4 vCPUs (Intel Xeon).", "r²SCAN single point with electric field gradients on a coarser k-mesh as a check (8 atoms, 1,210 k-points): 31 s on 4 vCPUs (Intel Xeon).", "r²SCAN single point (8 atoms, 576 k-points): 18 s on 4 vCPUs (AMD EPYC).", "Together these used 8.1 vCPU-minutes."]}}